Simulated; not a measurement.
{"material": "amorphous SiO₂/largely crystalline HfO₂ with an oxide layer of 50% Sn and 50% Sr", "family": "dipole layers between amorphous silica and largely crystalline hafnia", "design": {"dopant": "Sr", "codopant": "Sn", "share": 50}, "added_cations_1e14_per_cm2": {"Sn": 3.63, "Sr": 3.63}, "method": "Learned potentials made this structure. NEP89 quenched the two films, and PET-MAD relaxed them, and then, with every mass set to 25 u, melted the middle of the stack at 5000 K, held it at 3200 K for 4.5 ps, cooled it to 1400 K in 9 ps and then to 100 K, and relaxed it. r²SCAN at 500 eV (PAW, Γ point, dipole correction) then relaxed it for up to 12 steps, towards 0.12 eV/Å. Atoms tagged 0 stayed where the potentials put them, and those tagged 2 moved as one body. The undoped stacks' and crystalline oxides' values were calculated beforehand in the DFT code, with the same PAW files. A threshold shift is the vacuum step of a blank, which is the same stack with a layer of HfO₂, less this stack's.", "check_against_measurements": "This method missed its check: for six elements, differences between mean shifts were 0.32 V off, where 0.25 was allowed and predicting no change gives 0.44. That supports a large change's direction, and not its size. The other quantities are unchecked. No measured shift was compared for Sn. Measured with Sr alone, in other stacks: the most negative of five caps of unknown dose (Kirsch et al., Applied Physics Letters, 2008), whose shifts were 0.25 to 0.6 V in size (Sivasubramani et al., VLSI Symposium 2007).", "limits": "There is no silicon channel, gate metal or fixed charge, and the layer was put at the interface by hand. The potentials have no explicit long-range electrostatics. PET-MAD's energies favour large dipoles more than r²SCAN's do, so it probably exaggerates differences between layers. The slab's free faces can set its gap. The melt's height is fixed by an assumed volume for each oxide, which the added thickness mostly repeats.", "note": "This is one small glass. Its step scatters from glass to glass by 0.6 to 1.2 V, depending on the layer, so only the mean of many is a prediction. A state's shares are as the DFT code divides it among the atoms, and another division would give other shares.", "zero_of_the_shifts": "The blank only adds HfO₂ to HfO₂, which should shift nothing, yet its vacuum step lies 0.26 ± 0.05 V from that of the stack with no layer, for an unknown cause. So the zero of these shifts is unsure by about that much, and those from the blank were mostly more negative than the measured ones.", "threshold_shift_of_all_cells_V": {"mean": -0.624, "standard_error": 0.077, "cells": 123, "mean_from_the_stack_with_no_layer": -0.378}, "r2SCAN": {"vacuum_step_hafnia_less_silica_eV": 0.371, "slab_gap_eV": 2.075, "highest_filled_state_shares": {"Si": 0.0, "O": 0.95, "Hf": 0.04, "Sr": 0.01, "Sn": 0.01}, "lowest_empty_state_shares": {"Si": 0.07, "O": 0.56, "Hf": 0.0, "Sr": 0.01, "Sn": 0.36}, "threshold_shift_V": -2.393, "largest_force_left_eV_per_angstrom": 0.084, "dopants": {"Sn": {"effective_coordination_number": 4.55, "oxygen_bond_angstrom": 2.014, "share_of_its_oxygens_on_Si": 0.35, "share_of_its_oxygens_on_Hf": 0.47}, "Sr": {"effective_coordination_number": 4.28, "oxygen_bond_angstrom": 2.507, "share_of_its_oxygens_on_Si": 0.18, "share_of_its_oxygens_on_Hf": 0.71}}, "Si_O_Si_bridges": 44, "oxygens_on_one_Si": 8, "O_O_bonds": 0}, "structure_from_the_learned_potentials": {"cell_angstrom": [10.5, 10.5, 29.0], "elements": "Si O O Si O O Si O O O O O O O O O O O Si Si O Si O O O O Si Si O O Si O O Si Si O Si O Si Si O O O O Si Si O O O O O O O Si Si O O O Si Si Si O O Si O O O Si O O O Si O Hf Hf O Hf O O O Hf O O Hf O O O O O O Hf Hf Hf O O O O Hf O Hf Hf O O Hf Hf O O Hf O Hf Hf O Hf O Hf O Hf O O O O O Hf O O Hf O O O Hf O O O O O O O O O O O Hf O Hf Sr O O Sn O O O Sn O Sn Sr O O Sr O Sn Sr O O O", "tags": "11011001011100100110111101100100010001010000011110010010001101101000101011122212211221222112121122221112122112222112111122112212112121122122111211111111111111111111", "positions_angstrom": [[4.002, 9.844, 11.369], [3.479, 6.85, 9.614], [6.627, 9.704, 5.339], [6.79, 10.405, 11.512], [10.378, 5.703, 14.874], [6.718, 4.893, 7.533], [4.509, 2.993, 8.246], [5.888, 2.919, 9.106], [7.6, 8.615, 7.631], [0.129, 0.681, 12.296], [7.512, 6.484, 12.227], [6.947, 10.033, 9.917], [5.556, 5.339, 5.196], [1.045, 4.351, 5.857], [3.96, 9.761, 9.778], [8.348, 3.036, 8.196], [1.243, 9.675, 5.47], [7.394, 4.814, 10.112], [1.154, 5.945, 11.128], [0.204, 8.68, 6.247], [4.162, 8.3, 11.848], [7.124, 7.713, 13.268], [2.625, 10.438, 11.996], [0.696, 7.224, 10.196], [4.457, 6.346, 7.316], [7.011, 9.022, 12.283], [3.89, 6.831, 11.173], [7.862, 9.688, 6.416], [9.864, 2.401, 6.16], [0.145, 5.623, 12.341], [4.021, 10.445, 8.356], [7.293, 3.114, 5.748], [2.915, 6.08, 5.223], [0.809, 3.151, 9.811], [3.371, 5.82, 8.378], [4.822, 3.277, 6.667], [7.117, 3.914, 8.777], [9.089, 8.599, 9.828], [1.555, 5.878, 6.112], [6.755, 6.124, 10.844], [3.652, 4.265, 8.796], [3.831, 10.454, 5.236], [1.917, 5.953, 7.694], [3.85, 1.557, 8.445], [6.113, 4.17, 6.194], [1.323, 0.521, 11.193], [6.772, 7.362, 9.793], [2.549, 6.308, 11.911], [5.224, 0.282, 11.828], [1.891, 1.73, 6.088], [5.171, 9.845, 7.374], [1.681, 1.907, 10.447], [8.015, 0.734, 6.905], [0.844, 2.901, 6.593], [0.198, 4.623, 13.693], [9.223, 9.119, 5.738], [2.683, 10.059, 7.52], [0.941, 3.118, 8.206], [0.156, 8.593, 9.444], [7.571, 8.666, 9.255], [2.395, 0.167, 6.034], [1.35, 4.617, 10.242], [1.514, 3.75, 13.943], [8.362, 2.306, 6.726], [0.88, 9.838, 10.188], [4.749, 7.971, 5.317], [0.517, 7.113, 5.855], [4.431, 6.442, 5.702], [9.39, 3.586, 13.502], [0.293, 8.938, 7.854], [7.697, 1.15, 11.983], [5.069, 9.499, 5.775], [10.316, 7.391, 20.179], [6.381, 2.048, 19.675], [7.818, 9.178, 15.906], [3.714, 9.134, 21.984], [4.832, 7.386, 22.273], [6.196, 0.383, 23.746], [2.3, 9.36, 17.845], [3.713, 5.64, 21.985], [4.829, 0.385, 22.271], [4.921, 9.077, 18.072], [1.414, 1.043, 15.278], [7.495, 9.128, 23.374], [3.714, 2.137, 21.983], [7.525, 7.596, 19.776], [8.964, 5.632, 21.985], [6.241, 2.129, 21.787], [8.639, 0.379, 23.796], [5.029, 7.421, 20.141], [8.984, 7.204, 18.445], [2.246, 9.133, 23.378], [1.086, 5.43, 19.716], [3.39, 3.887, 23.797], [0.215, 6.166, 17.886], [5.615, 3.89, 20.09], [8.639, 3.877, 23.795], [4.829, 3.888, 22.271], [8.644, 7.381, 23.802], [7.492, 2.128, 23.372], [3.732, 0.433, 18.282], [2.297, 0.422, 19.831], [2.515, 1.987, 17.79], [2.244, 2.135, 23.373], [3.889, 7.388, 18.332], [0.948, 3.886, 23.747], [8.966, 9.128, 21.984], [1.148, 9.099, 19.663], [0.042, 1.433, 17.835], [10.083, 7.38, 22.276], [10.079, 3.88, 22.272], [0.995, 9.124, 21.794], [7.494, 5.63, 23.374], [8.03, 2.258, 18.601], [6.344, 9.228, 19.639], [3.396, 7.388, 23.804], [8.948, 0.471, 18.743], [5.248, 5.942, 18.024], [5.378, 1.713, 17.977], [4.986, 0.383, 20.088], [6.242, 9.127, 21.79], [6.202, 7.381, 23.747], [1.284, 2.204, 19.491], [2.293, 7.246, 19.513], [6.198, 3.884, 23.745], [2.244, 5.636, 23.377], [10.317, 0.326, 20.208], [0.991, 2.129, 21.789], [8.087, 5.365, 18.664], [0.8, 10.192, 16.564], [6.242, 5.631, 21.789], [1.467, 4.318, 16.672], [0.992, 5.629, 21.791], [10.339, 3.832, 20.051], [1.172, 8.334, 15.514], [3.39, 0.387, 23.796], [8.963, 2.128, 21.981], [10.184, 9.16, 18.196], [0.952, 7.38, 23.752], [0.948, 0.385, 23.747], [7.53, 0.313, 20.192], [6.396, 5.733, 19.642], [7.559, 9.71, 17.91], [10.08, 0.38, 22.272], [4.132, 8.939, 15.098], [9.829, 2.941, 10.444], [8.394, 8.128, 14.155], [1.3, 6.318, 16.186], [2.34, 3.96, 19.631], [5.897, 7.406, 14.256], [6.398, 10.436, 15.259], [9.324, 2.183, 12.174], [4.192, 3.141, 15.349], [2.292, 2.758, 15.767], [10.473, 8.803, 13.527], [8.086, 7.37, 16.717], [3.259, 6.788, 16.437], [5.536, 5.206, 15.721], [3.969, 0.485, 16.193], [5.601, 1.718, 15.947], [9.082, 3.745, 17.062], [6.947, 3.161, 15.842], [5.196, 5.891, 11.3], [9.503, 10.122, 15.648]]}, "structure_after_r2SCAN": {"cell_angstrom": [10.5, 10.5, 29.0], "elements": "Si O O Si O O Si O O O O O O O O O O O Si Si O Si O O O O Si Si O O Si O O Si Si O Si O Si Si O O O O Si Si O O O O O O O Si Si O O O Si Si Si O O Si O O O Si O O O Si O Hf Hf O Hf O O O Hf O O Hf O O O O O O Hf Hf Hf O O O O Hf O Hf Hf O O Hf Hf O O Hf O Hf Hf O Hf O Hf O Hf O O O O O Hf O O Hf O O O Hf O O O O O O O O O O O Hf O Hf Sr O O Sn O O O Sn O Sn Sr O O Sr O Sn Sr O O O", "tags": "11011001011100100110111101100100010001010000011110010010001101101000101011122212211221222112121122221112122112222112111122112212112121122122111211111111111111111111", "positions_angstrom": [[4.053, 9.849, 11.363], [3.502, 6.854, 9.603], [6.627, 9.704, 5.339], [6.848, 10.439, 11.49], [10.736, 5.79, 14.743], [6.718, 4.893, 7.533], [4.509, 2.993, 8.246], [5.89, 2.919, 9.094], [7.6, 8.615, 7.631], [0.165, 0.635, 12.291], [7.595, 6.5, 12.146], [6.987, 10.068, 9.883], [5.556, 5.339, 5.196], [1.045, 4.351, 5.857], [3.992, 9.756, 9.769], [8.348, 3.036, 8.196], [1.243, 9.675, 5.47], [7.4, 4.823, 10.089], [1.183, 5.917, 11.071], [0.204, 8.68, 6.247], [4.208, 8.301, 11.835], [7.27, 7.741, 13.193], [2.667, 10.418, 11.978], [0.708, 7.177, 10.128], [4.457, 6.346, 7.316], [7.069, 9.035, 12.207], [3.919, 6.836, 11.166], [7.862, 9.688, 6.416], [9.864, 2.401, 6.16], [0.165, 5.58, 12.255], [4.021, 10.445, 8.356], [7.293, 3.114, 5.748], [2.915, 6.08, 5.223], [0.838, 3.124, 9.822], [3.371, 5.82, 8.378], [4.822, 3.277, 6.667], [7.117, 3.914, 8.777], [9.1, 8.571, 9.814], [1.555, 5.878, 6.112], [6.774, 6.138, 10.816], [3.652, 4.265, 8.796], [3.831, 10.454, 5.236], [1.917, 5.953, 7.694], [3.85, 1.557, 8.445], [6.113, 4.17, 6.194], [1.352, 0.489, 11.195], [6.754, 7.376, 9.762], [2.554, 6.339, 11.881], [5.274, 0.293, 11.806], [1.891, 1.73, 6.088], [5.171, 9.845, 7.374], [1.708, 1.856, 10.408], [8.015, 0.734, 6.905], [0.844, 2.901, 6.593], [0.428, 4.618, 13.62], [9.223, 9.119, 5.738], [2.683, 10.059, 7.52], [0.941, 3.118, 8.206], [0.166, 8.569, 9.442], [7.578, 8.675, 9.259], [2.395, 0.167, 6.034], [1.431, 4.584, 10.209], [1.754, 3.749, 13.734], [8.362, 2.306, 6.726], [0.913, 9.781, 10.208], [4.749, 7.971, 5.317], [0.517, 7.113, 5.855], [4.431, 6.442, 5.702], [9.599, 3.574, 13.578], [0.293, 8.938, 7.854], [7.75, 1.2, 11.932], [5.069, 9.499, 5.775], [10.726, 7.432, 20.016], [6.766, 2.083, 19.523], [8.178, 9.236, 15.778], [4.137, 9.169, 21.835], [5.255, 7.421, 22.124], [6.62, 0.418, 23.596], [2.672, 9.424, 17.67], [4.136, 5.674, 21.835], [5.252, 0.42, 22.121], [5.299, 9.095, 17.903], [1.787, 1.053, 15.113], [7.918, 9.163, 23.224], [4.137, 2.172, 21.833], [7.938, 7.648, 19.599], [9.388, 5.667, 21.836], [6.664, 2.164, 21.638], [9.062, 0.414, 23.646], [5.448, 7.455, 19.989], [9.398, 7.226, 18.297], [2.67, 9.168, 23.228], [1.515, 5.467, 19.586], [3.813, 3.922, 23.648], [0.637, 6.177, 17.745], [6.035, 3.927, 19.934], [9.062, 3.912, 23.645], [5.252, 3.922, 22.121], [9.067, 7.416, 23.652], [7.915, 2.163, 23.222], [4.124, 0.472, 18.131], [2.706, 0.46, 19.675], [2.899, 2.038, 17.637], [2.667, 2.17, 23.223], [4.313, 7.393, 18.217], [1.371, 3.92, 23.597], [9.389, 9.163, 21.835], [1.544, 9.143, 19.516], [0.418, 1.438, 17.649], [10.506, 7.415, 22.127], [10.502, 3.915, 22.122], [1.418, 9.158, 21.644], [7.917, 5.664, 23.224], [8.431, 2.304, 18.488], [6.74, 9.265, 19.491], [3.819, 7.422, 23.654], [9.333, 0.51, 18.629], [5.68, 5.968, 17.89], [5.77, 1.757, 17.81], [5.389, 0.416, 19.919], [6.666, 9.162, 21.64], [6.625, 7.416, 23.598], [1.688, 2.254, 19.35], [2.7, 7.286, 19.371], [6.621, 3.918, 23.596], [2.667, 5.67, 23.227], [10.736, 0.37, 20.052], [1.414, 2.164, 21.64], [8.513, 5.393, 18.525], [1.151, 10.226, 16.414], [6.665, 5.665, 21.639], [1.815, 4.306, 16.449], [1.415, 5.664, 21.642], [10.769, 3.857, 19.87], [1.622, 8.306, 15.375], [3.813, 0.421, 23.646], [9.387, 2.163, 21.832], [10.561, 9.197, 18.049], [1.376, 7.415, 23.603], [1.371, 0.42, 23.597], [7.93, 0.34, 20.064], [6.824, 5.762, 19.504], [7.928, 9.802, 17.746], [10.503, 0.414, 22.122], [4.363, 8.94, 15.083], [9.88, 2.94, 10.506], [8.585, 8.144, 13.997], [1.707, 6.299, 16.056], [2.766, 4.003, 19.472], [6.068, 7.403, 14.188], [6.774, 10.488, 15.076], [9.404, 2.17, 12.258], [4.556, 3.164, 15.151], [2.684, 2.737, 15.616], [10.775, 8.536, 13.478], [8.472, 7.435, 16.581], [3.647, 6.751, 16.344], [5.888, 5.221, 15.604], [4.337, 0.554, 16.036], [5.973, 1.752, 15.777], [9.483, 3.751, 16.945], [7.325, 3.174, 15.674], [5.22, 5.891, 11.287], [9.912, 10.047, 15.418]]}, "run_times": ["melt and quench of 2 cells with the learned potential PET-MAD, 64 runs (164 atoms): 2,154 to 6,388 s each on 4 vCPUs (AMD EPYC, Intel Xeon).", "r²SCAN relaxation, 127 runs (164 atoms): 113 to 1,072 s each on 16 vCPUs (AMD EPYC, Intel Xeon).", "HSE06 single point, 3 runs (164 atoms): 432 to 1,224 s each on 16 vCPUs (AMD EPYC, Intel Xeon)."]}